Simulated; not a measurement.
{"formula": "Ti4TaRu", "space_group": "C2/m", "property": "orbital make-up of the electronic states", "method": {"name": "r²SCAN, with Löwdin's projections of the states", "program": "our DFT code", "known_error": "In our tests on 61 crystals, our DFT code and VASP agreed within 0.05 eV on a centre and 1 point on a share nine times in ten, but another choice of orbitals often changes a share by 10 to 60% of itself, and typically moves a centre by 0.1 eV, or by 0.3 for an early metal's d and 0.7 for a metal's p."}, "notes": ["Our DFT code projects the states on free atoms' orbitals, made orthogonal by Löwdin's method, and our own script averages over energy, so counts and shares are approximate.", "A shell's centre is the mean energy of the middle 80% of its filled states, over all its element's atoms, and its marks are the means around their 10% and 90% points. Its count includes its share of the bonds, so a formally empty shell has one too.", "Energies are from the Fermi level, and states are counted down to −12 eV, or −17 for Ti 3d and Ta 5d. A shell may have gaps between its marks, so its centre is a mean and needn't be a level. Weight in a distant band can pull a mark far out, and the centre too.", "Densities of states are of both spins, and are converged to about 5%, except beside narrow peaks and in dips. Those at the Fermi level are averaged over about 0.1 eV, so beside a steep edge they take in its tail.", "The rest of the states lies in shells that aren't named, such as most elements' outer s, or in no orbital, as between the atoms. Most metals' empty p shells aren't projected on, so their neighbours' counts and shares take in part of that weight.", "These states are calculated without spin–orbit coupling, which would split Ta 5d."], "caution": "The crystal's structure or ground state is in some doubt; see the notes after the results.", "values": {"filled_shells": {"Ti 3d": {"electrons_per_atom": 2.9, "centre_eV": -1.54, "lower_mark_eV": -3.5, "upper_mark_eV": -0.3}, "Ta 5d": {"electrons_per_atom": 4.1, "centre_eV": -1.9, "lower_mark_eV": -3.6, "upper_mark_eV": -0.5}, "Ru 4d": {"electrons_per_atom": 7.4, "centre_eV": -2.92, "lower_mark_eV": -3.8, "upper_mark_eV": -1.7}}, "states_at_the_fermi_level_per_eV_per_atom": 1.07, "mean_states_per_eV_per_atom_in_ranges_from_the_fermi_level": {"−1.5 to 0 eV": 1.08, "−0.3 to 0 eV": 0.88, "0 to 0.3 eV": 1.09, "0 to 1.5 eV": 1.06}, "shares_at_the_fermi_level_percent": {"Ti 3d": 68, "Ta 5d": 12, "Ru 4d": 3, "the rest": 17}, "states_at_the_fermi_level_per_eV_per_atom_of_its_element": {"Ti 3d": 1.1, "Ta 5d": 0.75, "Ru 4d": 0.17}}, "structure": {"cell": {"a": 9.523, "b": 4.512, "c": 5.517, "beta": 124.41}, "sites": [["Ti", "4i", 0.3078, 0, 0.6636], ["Ti", "4i", 0.3448, 0, 0.1859], ["Ta", "2a", 0, 0, 0], ["Ru", "2c", 0, 0, 0.5]], "relaxed_in": "r²SCAN", "starting_structure": "a calculated one from the Alexandria database"}, "ground_state": {"method": "r²SCAN", "program": "our DFT code", "energy_above_hull_meV_per_atom": 32, "magnetic_order": "antiferromagnetic", "kind_of_order_is_decided_in_this_method": false}, "notes_on_the_results": {"notes": ["Within 1.5 eV of the Fermi level the density of states, per eV and atom and averaged over about 0.1 eV, is highest (1.88) at +1.45 eV. Within 1.5 eV of the Fermi level it is lowest (0.54) at +1.00 eV.", "The remaining notes are on the crystal's structure and ground state.", "The magnetic order is undecided, since the lowest states are too close to rank with confidence. DFT often gives a metal weak moments that the real one lacks, so this one's may not be real."]}, "run_times": {"this_property": ["Our DFT code, r²SCAN single point with density of states (6 atoms, 10×10×10 k-mesh, 19×19×19 k-mesh for the density of states, spin-polarised): 3.8 min on 16 vCPUs (AMD EPYC)."]}}